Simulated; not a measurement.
{"formula": "Ba2MgIn4Sn3", "space_group": "P-4m2", "property": "relaxed structure and formation energy", "method": {"name": "r²SCAN", "program": "dft", "known_error": "On alloys and other crystals with few anions or none in our tests, it missed measured formation enthalpies by 0.05 eV per atom and volumes by 1.5% on average. Its competing phases and elements may have used any of our builds. Put on one zero, their energies agreed within 0.13 meV per atom in nine of ten, but about one magnetic run in fifty ended in another state."}, "notes": ["A learned potential took the relaxation's first steps, and DFT finished it. No distortion of lower symmetry was looked for, except any that an order of spins or orbitals brings, so the crystal may be unstable against one.", "The values with spin–orbit coupling rest on a further run, with no atom moved. All the others leave it out.", "The hull is built from a list of measured and predicted phases of these elements, in the same method. Most of those were relaxed by a learned potential and then loosely by DFT, which in a few left the potential's cell as it was.", "The states at the Fermi level are averaged over about 0.1 eV.", "A label such as In1 counts that element's sites, in the structure's order.", "Our list of phases has no other structure of this formula, so none was compared.", "r²SCAN puts grey tin, the reference for Sn, about 0.1 eV per atom too far below white tin, the metal (against the real difference in Mehl et al., arXiv:2010.07168). So a metal's formation energy can be about 0.1 eV too high for each Sn atom, as our fit to measured intermetallics also finds, with a wide scatter. That changes its energy above the hull only where elemental Sn is a competing phase."], "values": {"formation_energy_eV_per_atom": -0.428, "energy_above_hull_meV_per_atom": 78, "cohesive_energy_eV_per_atom": 2.94, "band_gap_eV": 0.0, "states_at_fermi_level_per_eV_per_atom": 0.36, "unenhanced_sommerfeld_coefficient_mJ_per_K2_per_mol_of_atoms": 0.84, "density_g_per_cm3": 5.94, "volume_Å3_per_atom": 31.17, "magnetic_order": "none", "formation_energy_with_spin_orbit_eV_per_atom": -0.431, "band_gap_with_spin_orbit_eV": 0.0, "states_at_fermi_level_with_spin_orbit_per_eV_per_atom": 0.36, "dimensions_of_bonding": 3, "is_polar": false, "nearest_neighbours_Å": {"In–Sn": 2.87, "Mg–In": 2.97, "Ba–Mg": 3.86}, "neighbours": {"Ba": "2 Mg at 3.86 Å, 6 Sn (2 at 3.86 and 4 at 3.95 Å) and 8 In (4 at 3.91 and 4 at 3.93 Å) [1 more Sn at 4.39 Å]", "Mg": "4 In at 2.97 Å, 4 Sn at 3.67 Å and 4 Ba at 3.86 Å", "In1 and In2": "4 Sn at 2.98 Å, 4 In at 3.67 Å and 4 Ba at 3.91 Å", "In3": "3 Sn (1 at 2.87 and 2 at 2.97 Å), 2 Mg at 2.97 Å and 4 Ba at 3.93 Å", "Sn1": "4 In at 2.97 Å, 4 Mg at 3.67 Å and 4 Ba at 3.86 Å", "Sn2": "5 In (1 at 2.87 and 4 at 2.98 Å) and 4 Ba at 3.95 Å [1 more Ba at 4.39 Å]"}, "lowest_mixture_of_other_formulas": [{"formula": "BaIn4", "space_group": "I4/mmm", "share_of_atoms": 0.5, "formation_energy_eV_per_atom": -0.513, "structure_is_from": "the Materials Project"}, {"formula": "BaSn2", "space_group": "P-3m1", "share_of_atoms": 0.225, "formation_energy_eV_per_atom": -0.696, "structure_is_from": "the Materials Project"}, {"formula": "BaMg4Sn3", "space_group": "P4/mmm", "share_of_atoms": 0.2, "formation_energy_eV_per_atom": -0.464, "structure_is_by_analogy": true}, {"formula": "Sn", "share_of_atoms": 0.075}], "energy_above_that_mixture_meV_per_atom": 78}, "structure": {"cell": {"a": 5.192, "c": 11.564}, "sites": [["Ba", "2g", 0, 0.5, 0.2469], ["Mg", "1a", 0, 0, 0], ["In", "1c", 0.5, 0.5, 0.5], ["In", "1d", 0, 0, 0.5], ["In", "2g", 0, 0.5, 0.8746], ["Sn", "1b", 0.5, 0.5, 0], ["Sn", "2g", 0, 0.5, 0.6268]], "relaxed_in": "r²SCAN", "before_relaxation": {"source": "a calculated one from the Alexandria database", "space_group": "P-4m2", "cell": {"a": 4.973, "c": 12.895}, "sites": [["Ba", "2g", 0, 0.5, 0.2508], ["Mg", "1a", 0, 0, 0], ["In", "1c", 0.5, 0.5, 0.5], ["In", "1d", 0, 0, 0.5], ["In", "2g", 0, 0.5, 0.8673], ["Sn", "1b", 0.5, 0.5, 0], ["Sn", "2g", 0, 0.5, 0.6366]]}}, "notes_on_the_results": {"notes": ["The formation energy is relative to bcc Ba, hcp Mg, tetragonal In and grey Sn.", "No moments survive from a start with parallel spins."]}, "run_times": {"relaxation_and_ground_state": ["The learned potential PET-MAD, first guess at the structure, which DFT may not use (10 atoms): 12 s on 4 vCPUs (AMD EPYC).", "r²SCAN single point, 4 runs (10 atoms): from 11 s (100 k-points, light settings) to 35 s (294 k-points) on 4 vCPUs (AMD EPYC), summing to 86 s.", "r²SCAN relaxation (10 atoms, 128 k-points, 7 steps): 18 s on 16 vCPUs (AMD EPYC).", "r²SCAN single point with band energies (10 atoms, 144 k-points, bands at 91 k-points): 14 s on 16 vCPUs (AMD EPYC).", "r²SCAN single point with density of states (10 atoms, 64 k-points, 512-point k-mesh for the density of states): 38 s on 4 vCPUs (AMD EPYC).", "r²SCAN+SOC single point with density of states (10 atoms, 64 k-points, 512-point k-mesh for the density of states): 36 s on 16 vCPUs (AMD EPYC).", "Together these used 27 vCPU-minutes."]}}